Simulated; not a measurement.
{"formula": "PdAgAl2", "space_group": "P4/mmm", "property": "electric field gradients and quadrupole couplings", "method": {"name": "r²SCAN", "program": "our DFT code", "known_error": "In our tests on 74 crystals, 83 quadrupole couplings of various elements lay typically 10% from the measured ones, and within 25% four times in five, though small ones can be far off."}, "notes": ["The gradients are for atoms at rest. Vzz is the tensor's principal value of largest size. A coupling is the size of eQVzz/h, for the isotope's tabulated quadrupole moment Q (Stone, IAEA, INDC(NDS)-0833, 2021).", "The gradient at Pd is what is left of large parts that cancel. In our repeats of gradients over 0.3 × 10²¹ V/m² that passed our other checks, our DFT code's and VASP's sizes differed by over a quarter at 3 of 36 sites of Pd and 12 of 55 of Pt."], "caution": "Some of these results are doubtful; see the notes after them.", "structure": {"cell": {"a": 3.104, "c": 6.266}, "sites": [["Pd", "1a", 0, 0, 0], ["Ag", "1b", 0, 0, 0.5], ["Al", "2h", 0.5, 0.5, 0.2328]], "relaxed_in": "r²SCAN", "starting_structure": "a calculated one from the Alexandria database"}, "values": {"sites": {"Pd": {"Vzz_1e21_V_per_m2": 1.22, "asymmetry": 0.0, "isotope": "105Pd", "quadrupole_coupling_size_MHz": 19.5, "highest_NQR_line_MHz": 5.86}, "Ag": {"Vzz_1e21_V_per_m2": -0.72, "asymmetry": 0.0}, "Al": {"Vzz_1e21_V_per_m2": 0.2, "asymmetry": 0.0, "Vzz_axis": "along c (towards a neighbouring Al)", "isotope": "27Al", "quadrupole_coupling_size_MHz": 0.695, "highest_NQR_line_MHz": 0.208}}}, "ground_state": {"method": "r²SCAN", "program": "our DFT code", "energy_above_hull_meV_per_atom": 66, "magnetic_order": "none"}, "notes_on_the_results": {"notes": ["By Löwdin's projections, Al's p orbital along the axis of Vzz holds 0.82 electrons, and the two across it 0.81 each on average. These counts move charge from anions to cations, so they compare only between sites with like neighbours, and to about 0.03 electron. In our tests an imbalance of under 0.2 electron followed the gradient poorly.", "At Pd and Ag, a coarser mesh of k-points may change the gradient by up to a quarter, or by 0.04 × 10²¹ V/m² where it is small."]}, "run_times": {"this_property": ["Our DFT code, r²SCAN single point with electric field gradients (4 atoms, 16,224 k-points): 11 s on 16 vCPUs (AMD EPYC).", "Our DFT code, r²SCAN single point with electric field gradients (4 atoms, 6,084 k-points): 17 s on 4 vCPUs (AMD EPYC).", "Our DFT code, r²SCAN single point (4 atoms, 3,388 k-points): 15 s on 4 vCPUs (AMD EPYC).", "Together these used 5.1 vCPU-minutes."]}}